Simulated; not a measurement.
{"formula": "Ba4RhAsI2", "space_group": "P2/m", "property": "relaxed structure and formation energy", "method": {"name": "r²SCAN+rVV10", "program": "dft"}, "notes": ["A learned potential took the relaxation's first steps, and DFT finished it. No distortion of lower symmetry was looked for, except any that an order of spins or orbitals brings, so the crystal may be unstable against one.", "The values with spin–orbit coupling rest on a further run, with no atom moved. All the others leave it out.", "The hull is built from a list of measured and predicted phases of these elements, in the same method. Most of those were relaxed by a learned potential and then loosely by DFT, which in a few left the potential's cell as it was.", "In our tests the cohesive energies of 22 transition metals missed by 0.4 eV per atom on average, and a compound carries its elements' errors in proportion.", "A label such as Ba1 counts that element's sites, in the structure's order.", "The formation energy is relative to bcc Ba, fcc Rh, grey As and solid I₂.", "Our list of phases has no other structure of this formula, so none was compared."], "caution": "Some of these results are doubtful; see the notes after them.", "structure": {"cell": {"a": 8.074, "b": 4.686, "c": 8.704, "beta": 108.13}, "sites": [["Ba", "2m", 0.2531, 0, 0.8009], ["Ba", "2n", 0.2271, 0.5, 0.1985], ["Rh", "1a", 0, 0, 0], ["As", "1e", 0.5, 0.5, 0], ["I", "1f", 0, 0.5, 0.5], ["I", "1g", 0.5, 0, 0.5]], "relaxed_in": "r²SCAN+rVV10", "before_relaxation": {"source": "a calculated one from the Alexandria database", "space_group": "P2/m", "cell": {"a": 8.158, "b": 4.762, "c": 8.886, "beta": 108.17}, "sites": [["Ba", "2m", 0.2548, 0, 0.8012], ["Ba", "2n", 0.2268, 0.5, 0.1969], ["Rh", "1a", 0, 0, 0], ["As", "1e", 0.5, 0.5, 0], ["I", "1f", 0, 0.5, 0.5], ["I", "1g", 0.5, 0, 0.5]]}}, "values": {"formation_energy_eV_per_atom": -1.356, "energy_above_hull_meV_per_atom": 0, "cohesive_energy_eV_per_atom": 3.94, "band_gap_eV": 1.09, "gap_is_direct": false, "least_direct_gap_eV": 1.35, "density_g_per_cm3": 5.21, "volume_Å3_per_atom": 39.11, "magnetic_order": "none", "formation_energy_with_spin_orbit_eV_per_atom": -1.349, "band_gap_with_spin_orbit_eV": 1.09, "least_direct_gap_with_spin_orbit_eV": 1.31, "dimensions_of_bonding": 3, "is_polar": false, "nearest_neighbours_Å": {"Ba–Rh": 3.06, "Ba–As": 3.2, "Ba–I": 3.63}, "neighbours": {"Ba1": "1 Rh at 3.06 Å, 2 As at 3.21 Å and 3 I (2 at 3.63 and 1 at 3.75 Å)", "Ba2": "2 Rh at 3.14 Å, 1 As at 3.20 Å and 3 I (1 at 3.64 and 2 at 3.69 Å)", "Rh": "6 Ba (2 at 3.06 and 4 at 3.14 Å) [octahedron, angles 84 to 96°]", "As": "6 Ba (2 at 3.20 and 4 at 3.21 Å)", "I1": "6 Ba (4 at 3.63 and 2 at 3.64 Å)", "I2": "6 Ba (4 at 3.69 and 2 at 3.75 Å)"}, "lowest_mixture_of_other_formulas": [{"formula": "Ba2AsI", "space_group": "R-3m", "share_of_atoms": 0.5, "formation_energy_eV_per_atom": -1.756, "structure_is_by_analogy": true}, {"formula": "Ba3RhI2", "space_group": "C2/m", "share_of_atoms": 0.281, "formation_energy_eV_per_atom": -1.193, "structure_is_from": "Alexandria"}, {"formula": "Ba2Rh2I", "space_group": "R-3m", "share_of_atoms": 0.156, "formation_energy_eV_per_atom": -0.82, "structure_is_by_analogy": true}, {"formula": "Ba3Rh", "space_group": "C2/m", "share_of_atoms": 0.062, "formation_energy_eV_per_atom": -0.191, "structure_is_by_analogy": true}], "energy_above_that_mixture_meV_per_atom": -3}, "notes_on_the_results": {"notes": ["Through its 2 As and 3 I, Ba1 shares edges with 8 Ba, and corners with 9 Ba (Ba–As/I–Ba 77 to 180°). Through its 1 As and 3 I, Ba2 shares edges with 5 Ba, and corners with 10 Ba (Ba–As/I–Ba 77 to 180°). That count leaves out Rh.", "No moments survive from a start with parallel spins.", "The band gap is indirect, from the zone-boundary point k = (0.5, 0.5, 0) to a point near k = (0.28, 0, 0.24). The least direct gap lies at the zone-boundary point k = (0.5, 0, 0). Here k is in the reciprocal axes of the conventional cell.", "In our tests on compounds of Rh, Ir, Pd, Pt or Au with oxygen or a halogen, so narrow a gap in r²SCAN+rVV10 was typically 45 to 65% narrower than HSE06's, which may itself be too wide."], "on_the_method": {"known_error": "On compounds with a large volume per atom in our tests, it missed measured formation enthalpies by 0.06 eV per atom and volumes by 1.7% on average. Its competing phases and elements may have used any of our builds. Put on one zero, their energies agreed within 0.13 meV per atom in nine of ten, but about one magnetic run in fifty ended in another state."}}, "run_times": {"relaxation_and_ground_state": ["The learned potential PET-MAD, first guess at the structure, which DFT may not use (8 atoms): 10 s on 4 vCPUs (AMD EPYC).", "r²SCAN+rVV10 single point, 2 runs (8 atoms): 13 s (24 k-points) and 29 s (32 k-points, spin-polarised) on 4 vCPUs (Intel Xeon).", "r²SCAN+rVV10 relaxation (8 atoms, 32 k-points, 5 steps): 30 s on 4 vCPUs (Intel Xeon).", "r²SCAN+rVV10 relaxation (8 atoms, 140 k-points, 4 steps): 17 s on 16 vCPUs (Intel Xeon).", "r²SCAN+rVV10 single point with band energies (8 atoms, 32 k-points, bands at 90 k-points): 14 s on 16 vCPUs (Intel Xeon).", "r²SCAN+rVV10 single point with band energies (8 atoms, 32 k-points, bands at 39 k-points): 31 s on 4 vCPUs (Intel Xeon).", "r²SCAN+rVV10+SOC single point with band energies (8 atoms, 24 k-points, bands at 11 k-points): 15 s on 16 vCPUs (Intel Xeon).", "Together these used 20 vCPU-minutes."]}}